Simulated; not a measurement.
{"material": "monolayer WSSe (S side down) on V(110)", "family": "contacts to monolayer semiconductors", "design": {"channel": "S-down-WSSe", "contact": "V", "face": null}, "system": "monolayer WSSe (S side down) on V(110)", "channel": "WSSe (S side down)", "contact": "V", "contact_structure": "bcc", "contact_face": "(110)", "method": "One unstrained sheet on a slab of the contact, relaxed in r²SCAN+rVV10 by our DFT code, with 0.1 eV of Gaussian smearing, from a structure that the learned potential PET-MAD had chosen and relaxed. The free sheet's HSE06 band edges, with spin–orbit shifts from r²SCAN in VASP, are placed by the electrostatic potential at the sheet's innermost atoms. The values are the cells' weighted mean.", "check_against_measurements": {"summary": "Against published spectra of 18 monolayers on clean conductors (such as those of Bruix et al.), hole barriers were 0.20 eV off (root mean square, and 0.64 at worst), and the change from one channel to another 0.13 eV off, while three monolayer transistors' electron barriers (Xing et al. and Liu et al.) were 0.16 to 0.63 eV under the calculated ones. The change from one contact to another is much less sure: in those spectra it was 0.23 eV off, no better than predicting no change (0.20), and in devices, mostly of thicker flakes that were calculated as one sheet, it was 0.34 eV off against 0.42, a gain that rests on one laboratory's series, with only 5 of 14 large calculated changes measured at half their size or more. One more measured contact gave no result, as its relaxation didn't settle. A later comparison, with one spectrum each of MoSSe, WSSe, PtTe₂, phosphorene, arsenene and PbI₂ (such as that of Sakano et al.), was worse: their hole barriers were 0.38 eV off (0.73 for phosphorene), and a change of channel 0.41 eV, against 0.73 for predicting none. Beyond those, only the dichalcogenides of Mo and W, PtSe₂, InSe and GaSe were compared. The other properties, the metallic compounds and most of the other contacts weren't.", "properties": {"electron barrier": {"bar": "missed, with an error of 0.23 eV in a change of contact in spectra, against 0.20 for predicting no change, though it met the bar in devices and, over all the spectra, for a change of channel", "least_change_taken_as_resolved": "0.45 eV"}, "hole barrier": {"bar": "missed, with an error of 0.23 eV in a change of contact in spectra, against 0.20 for predicting no change, though it met the bar in devices and, over all the spectra, for a change of channel", "least_change_taken_as_resolved": "0.45 eV"}}, "failed": {"a barrier's change between two contacts, against spectra": "an error in a change of 0.23 eV, against a bar of 0.40 and 0.20 for predicting no change, though it beat that against devices"}}, "limits": "This is an ideal, clean and static contact to an undoped sheet, unlike a metal that is evaporated straight onto one. The free sheet's edges are moved rigidly, which leaves out the contact's screening of the gap and the mixing of their states. Barriers read from transistors can be far lower. Only pure Fe, Co and Ni have spin, and no charge density wave is looked for, though a contact's free top layer can relax into one. The sheet can shift one thin slab's work function by up to about 0.3 eV.", "notes": ["its edges are moved with the potential at its middle, so once carriers enter a band that lies on one side, the barriers can be off by about 0.3 eV"], "caution": "Some of these results are doubtful; see the notes after them.", "definitions": "The electron barrier is the sheet's conduction edge less the Fermi level, and the hole barrier the Fermi level less its valence edge. The spacing is between the two facing planes of atoms. The work of separation parts the two without letting either relax.", "free_sheet": {"structure": "Janus 2H", "lattice_A": [3.233, 3.233], "ionisation_energy_eV": 5.964, "electron_affinity_eV": 4.034}, "values": {"electron_barrier_eV": 0.743, "hole_barrier_eV": 1.187, "work_function_of_slab_underside_eV": 4.969, "vacuum_level_change_on_adding_sheet_eV": -0.979, "rigid_work_of_separation_J_per_m2": 1.93, "spacing_between_outer_planes_A": 2.076}, "cells": [{"contact_thickness": "5 planes", "contact_strains": [0.0298, -0.0343], "area_A2": 99.57, "weight": 0.5, "values": {"electron_barrier_eV": 0.746, "hole_barrier_eV": 1.184, "work_function_of_slab_underside_eV": 4.968, "vacuum_level_change_on_adding_sheet_eV": -0.974, "rigid_work_of_separation_J_per_m2": 1.931, "spacing_between_outer_planes_A": 2.076}, "largest_force_eV_per_A": 0.029, "structure_from_learned_potential": {"cell_A": [[-1.616, 8.4, 0.0], [-11.315, -2.8, 0.0], [0.0, 0.0, 27.839]], "symbols": ["W", "S", "Se", "W", "S", "Se", "W", "S", "Se", "W", "S", "Se", "W", "S", "Se", "W", "S", "Se", "W", "S", "Se", "W", "S", "Se", "W", "S", "Se", "W", "S", "Se", "W", "S", "Se", "V", "V", "V", "V", "V", "V", "V", "V", "V", "V", "V", "V", "V", "V", "V", "V", "V", "V", "V", "V", "V", "V", "V", "V", "V", "V", "V", "V", "V", "V", "V", "V", "V", "V", "V", "V", "V", "V", "V", "V", "V", "V", "V", "V", "V", "V", "V", "V", "V", "V", "V", "V", "V", "V", "V", "V", "V", "V", "V", "V", "V", "V", "V", "V", "V", "V", "V", "V", "V", "V", "V", "V", "V", "V", "V", "V", "V", "V", "V", "V"], "positions_A": [[-21.359, 1.958, 19.18], [-21.346, 3.809, 17.61], [-21.366, 3.856, 20.839], [-22.973, 4.782, 19.104], [-23.025, 6.661, 17.481], [-22.997, 6.646, 20.79], [-18.119, 1.949, 19.116], [-18.127, 3.796, 17.55], [-18.089, 3.822, 20.798], [-19.736, 4.746, 19.13], [-19.8, 6.606, 17.516], [-19.718, 6.65, 20.762], [-21.381, 7.579, 19.108], [-21.392, 9.461, 17.572], [-21.33, 9.423, 20.837], [-14.914, 1.915, 19.033], [-14.811, 3.813, 17.496], [-14.873, 3.771, 20.75], [-16.484, 4.708, 19.057], [-16.481, 6.545, 17.395], [-16.503, 6.602, 20.697], [-18.125, 7.55, 19.022], [-18.169, 9.415, 17.394], [-18.096, 9.38, 20.75], [-11.683, 1.95, 19.083], [-11.616, 3.843, 17.577], [-11.681, 3.791, 20.826], [-13.244, 4.76, 19.102], [-13.198, 6.616, 17.469], [-13.29, 6.633, 20.767], [-14.876, 7.513, 19.01], [-14.937, 9.388, 17.361], [-14.925, 9.371, 20.711], [-0.033, 0.015, 15.33], [-0.732, 4.212, 15.41], [-1.834, 1.78, 15.618], [-2.89, -0.716, 15.454], [-2.664, 5.958, 15.336], [-3.641, 3.555, 15.417], [-4.665, 1.068, 15.314], [-5.685, -1.441, 15.291], [-5.517, 5.224, 15.348], [-6.455, 2.804, 15.401], [-7.439, 0.364, 15.315], [-8.466, -2.093, 15.305], [-8.324, 4.5, 15.306], [-9.254, 2.095, 15.437], [-10.274, -0.355, 15.46], [-11.122, 3.849, 15.295], [-9.901, -2.45, 13.302], [-10.709, 1.75, 13.302], [-0.404, 2.1, 13.302], [-1.414, -0.35, 13.302], [-1.212, 6.3, 13.302], [-2.223, 3.85, 13.302], [-3.233, 1.4, 13.302], [-4.243, -1.05, 13.302], [-4.041, 5.6, 13.302], [-5.052, 3.15, 13.302], [-6.062, 0.7, 13.302], [-7.072, -1.75, 13.302], [-6.87, 4.9, 13.302], [-7.88, 2.45, 13.302], [-8.891, 0.0, 13.302], [-9.699, 4.2, 13.302], [-8.487, -2.1, 11.162], [-9.295, 2.1, 11.162], [-10.305, -0.35, 11.162], [0.0, 0.0, 11.162], [-11.113, 3.85, 11.162], [-0.808, 4.2, 11.162], [-1.819, 1.75, 11.162], [-2.829, -0.7, 11.162], [-2.627, 5.95, 11.162], [-3.637, 3.5, 11.162], [-4.647, 1.05, 11.162], [-5.658, -1.4, 11.162], [-5.456, 5.25, 11.162], [-6.466, 2.8, 11.162], [-7.476, 0.35, 11.162], [-8.284, 4.55, 11.162], [-7.072, -1.75, 8.99], [-7.88, 2.45, 8.99], [-8.891, 0.0, 8.99], [-9.901, -2.45, 8.99], [-9.699, 4.2, 8.99], [-10.709, 1.75, 8.99], [-0.404, 2.1, 8.99], [-1.414, -0.35, 8.99], [-1.212, 6.3, 8.99], [-2.223, 3.85, 8.99], [-3.233, 1.4, 8.99], [-4.243, -1.05, 8.99], [-4.041, 5.6, 8.99], [-5.052, 3.15, 8.99], [-6.062, 0.7, 8.99], [-6.87, 4.9, 8.99], [-5.658, -1.4, 7.0], [-6.466, 2.8, 7.0], [-7.476, 0.35, 7.0], [-8.487, -2.1, 7.0], [-8.284, 4.55, 7.0], [-9.295, 2.1, 7.0], [-10.305, -0.35, 7.0], [0.0, 0.0, 7.0], [-11.113, 3.85, 7.0], [-0.808, 4.2, 7.0], [-1.819, 1.75, 7.0], [-2.829, -0.7, 7.0], [-2.627, 5.95, 7.0], [-3.637, 3.5, 7.0], [-4.647, 1.05, 7.0], [-5.456, 5.25, 7.0]]}, "structure_after_dft": {"cell_A": [[-1.616, 8.4, 0.0], [-11.315, -2.8, 0.0], [0.0, 0.0, 27.839]], "symbols": ["W", "S", "Se", "W", "S", "Se", "W", "S", "Se", "W", "S", "Se", "W", "S", "Se", "W", "S", "Se", "W", "S", "Se", "W", "S", "Se", "W", "S", "Se", "W", "S", "Se", "W", "S", "Se", "V", "V", "V", "V", "V", "V", "V", "V", "V", "V", "V", "V", "V", "V", "V", "V", "V", "V", "V", "V", "V", "V", "V", "V", "V", "V", "V", "V", "V", "V", "V", "V", "V", "V", "V", "V", "V", "V", "V", "V", "V", "V", "V", "V", "V", "V", "V", "V", "V", "V", "V", "V", "V", "V", "V", "V", "V", "V", "V", "V", "V", "V", "V", "V", "V", "V", "V", "V", "V", "V", "V", "V", "V", "V", "V", "V", "V", "V", "V", "V"], "positions_A": [[-21.352, 1.977, 19.113], [-21.343, 3.838, 17.529], [-21.366, 3.876, 20.774], [-22.975, 4.802, 19.037], [-23.031, 6.666, 17.401], [-23.004, 6.656, 20.727], [-18.118, 1.956, 19.072], [-18.132, 3.77, 17.463], [-18.092, 3.82, 20.76], [-19.714, 4.728, 19.066], [-19.806, 6.623, 17.453], [-19.719, 6.658, 20.682], [-21.391, 7.592, 19.041], [-21.382, 9.464, 17.487], [-21.34, 9.427, 20.781], [-14.906, 1.9, 18.968], [-14.801, 3.822, 17.456], [-14.864, 3.772, 20.68], [-16.505, 4.693, 19.001], [-16.472, 6.519, 17.317], [-16.508, 6.604, 20.628], [-18.108, 7.57, 18.944], [-18.181, 9.433, 17.309], [-18.096, 9.381, 20.692], [-11.682, 1.971, 19.015], [-11.598, 3.859, 17.502], [-11.666, 3.808, 20.765], [-13.221, 4.78, 19.043], [-13.2, 6.628, 17.409], [-13.288, 6.648, 20.711], [-14.875, 7.515, 18.947], [-14.933, 9.376, 17.271], [-14.916, 9.376, 20.645], [-0.056, -0.006, 15.325], [-0.732, 4.262, 15.395], [-1.832, 1.801, 15.655], [-2.882, -0.721, 15.437], [-2.715, 5.95, 15.301], [-3.643, 3.596, 15.364], [-4.61, 1.112, 15.252], [-5.612, -1.43, 15.21], [-5.54, 5.22, 15.32], [-6.46, 2.782, 15.371], [-7.396, 0.308, 15.319], [-8.506, -2.117, 15.243], [-8.297, 4.5, 15.248], [-9.239, 2.077, 15.37], [-10.244, -0.401, 15.446], [-11.167, 3.852, 15.22], [-9.901, -2.45, 13.287], [-10.709, 1.75, 13.287], [-0.404, 2.1, 13.287], [-1.414, -0.35, 13.287], [-1.212, 6.3, 13.287], [-2.223, 3.85, 13.287], [-3.233, 1.4, 13.287], [-4.243, -1.05, 13.287], [-4.041, 5.6, 13.287], [-5.052, 3.15, 13.287], [-6.062, 0.7, 13.287], [-7.072, -1.75, 13.287], [-6.87, 4.9, 13.287], [-7.88, 2.45, 13.287], [-8.891, 0.0, 13.287], [-9.699, 4.2, 13.287], [-8.487, -2.1, 11.186], [-9.295, 2.1, 11.186], [-10.305, -0.35, 11.186], [0.0, 0.0, 11.186], [-11.113, 3.85, 11.186], [-0.808, 4.2, 11.186], [-1.819, 1.75, 11.186], [-2.829, -0.7, 11.186], [-2.627, 5.95, 11.186], [-3.637, 3.5, 11.186], [-4.647, 1.05, 11.186], [-5.658, -1.4, 11.186], [-5.456, 5.25, 11.186], [-6.466, 2.8, 11.186], [-7.476, 0.35, 11.186], [-8.284, 4.55, 11.186], [-7.072, -1.75, 9.07], [-7.88, 2.45, 9.07], [-8.891, 0.0, 9.07], [-9.901, -2.45, 9.07], [-9.699, 4.2, 9.07], [-10.709, 1.75, 9.07], [-0.404, 2.1, 9.07], [-1.414, -0.35, 9.07], [-1.212, 6.3, 9.07], [-2.223, 3.85, 9.07], [-3.233, 1.4, 9.07], [-4.243, -1.05, 9.07], [-4.041, 5.6, 9.07], [-5.052, 3.15, 9.07], [-6.062, 0.7, 9.07], [-6.87, 4.9, 9.07], [-5.658, -1.4, 7.085], [-6.466, 2.8, 7.085], [-7.476, 0.35, 7.085], [-8.487, -2.1, 7.085], [-8.284, 4.55, 7.085], [-9.295, 2.1, 7.085], [-10.305, -0.35, 7.085], [0.0, 0.0, 7.085], [-11.113, 3.85, 7.085], [-0.808, 4.2, 7.085], [-1.819, 1.75, 7.085], [-2.829, -0.7, 7.085], [-2.627, 5.95, 7.085], [-3.637, 3.5, 7.085], [-4.647, 1.05, 7.085], [-5.456, 5.25, 7.085]]}}, {"contact_thickness": "6 planes", "contact_strains": [0.0298, -0.0343], "area_A2": 99.57, "weight": 0.5, "values": {"electron_barrier_eV": 0.74, "hole_barrier_eV": 1.19, "work_function_of_slab_underside_eV": 4.97, "vacuum_level_change_on_adding_sheet_eV": -0.983, "rigid_work_of_separation_J_per_m2": 1.93, "spacing_between_outer_planes_A": 2.075}, "largest_force_eV_per_A": 0.033, "structure_from_learned_potential": {"cell_A": [[-1.616, 8.4, 0.0], [-11.315, -2.8, 0.0], [0.0, 0.0, 29.98]], "symbols": ["W", "S", "Se", "W", "S", "Se", "W", "S", "Se", "W", "S", "Se", "W", "S", "Se", "W", "S", "Se", "W", "S", "Se", "W", "S", "Se", "W", "S", "Se", "W", "S", "Se", "W", "S", "Se", "V", "V", "V", "V", "V", "V", "V", "V", "V", "V", "V", "V", "V", "V", "V", "V", "V", "V", "V", "V", "V", "V", "V", "V", "V", "V", "V", "V", "V", "V", "V", "V", "V", "V", "V", "V", "V", "V", "V", "V", "V", "V", "V", "V", "V", "V", "V", "V", "V", "V", "V", "V", "V", "V", "V", "V", "V", "V", "V", "V", "V", "V", "V", "V", "V", "V", "V", "V", "V", "V", "V", "V", "V", "V", "V", "V", "V", "V", "V", "V", "V", "V", "V", "V", "V", "V", "V", "V", "V", "V", "V", "V", "V", "V", "V", "V"], "positions_A": [[-15.08, 0.867, 21.151], [-15.14, 2.742, 19.502], [-15.128, 2.725, 22.852], [-16.733, 3.669, 21.175], [-16.631, 5.567, 19.637], [-16.692, 5.525, 22.891], [-11.861, 0.936, 21.246], [-11.913, 2.814, 19.623], [-11.886, 2.8, 22.931], [-13.503, 3.704, 21.224], [-13.436, 5.596, 19.718], [-13.501, 5.545, 22.967], [-15.063, 6.514, 21.243], [-15.018, 8.37, 19.61], [-15.109, 8.386, 22.908], [-8.624, 0.9, 21.272], [-8.688, 2.761, 19.657], [-8.606, 2.804, 22.904], [-10.269, 3.733, 21.25], [-10.279, 5.615, 19.714], [-10.218, 5.576, 22.979], [-11.862, 6.511, 21.321], [-11.85, 8.363, 19.751], [-11.87, 8.409, 22.98], [-5.371, 0.862, 21.199], [-5.37, 2.699, 19.536], [-5.391, 2.756, 22.838], [-7.013, 3.704, 21.164], [-7.056, 5.57, 19.537], [-6.984, 5.535, 22.892], [-8.622, 6.503, 21.259], [-8.631, 8.349, 19.692], [-8.593, 8.376, 22.941], [-0.008, -0.001, 17.436], [-0.777, 4.194, 17.604], [-1.852, 1.765, 17.473], [-2.866, -0.692, 17.48], [-2.55, 5.962, 17.552], [-3.654, 3.531, 17.761], [-4.71, 1.034, 17.597], [-5.719, -1.426, 17.49], [-5.461, 5.306, 17.56], [-6.484, 2.818, 17.455], [-7.504, 0.309, 17.433], [-8.526, -2.15, 17.448], [-8.273, 4.553, 17.544], [-9.258, 2.115, 17.458], [-10.284, -0.343, 17.447], [-11.072, 3.845, 17.58], [-9.901, -2.45, 15.44], [-10.709, 1.75, 15.44], [-0.404, 2.1, 15.44], [-1.414, -0.35, 15.44], [-1.212, 6.3, 15.44], [-2.223, 3.85, 15.44], [-3.233, 1.4, 15.44], [-4.243, -1.05, 15.44], [-4.041, 5.6, 15.44], [-5.052, 3.15, 15.44], [-6.062, 0.7, 15.44], [-7.072, -1.75, 15.44], [-6.87, 4.9, 15.44], [-7.88, 2.45, 15.44], [-8.891, 0.0, 15.44], [-9.699, 4.2, 15.44], [-8.487, -2.1, 13.302], [-9.295, 2.1, 13.302], [-10.305, -0.35, 13.302], [0.0, 0.0, 13.302], [-11.113, 3.85, 13.302], [-0.808, 4.2, 13.302], [-1.819, 1.75, 13.302], [-2.829, -0.7, 13.302], [-2.627, 5.95, 13.302], [-3.637, 3.5, 13.302], [-4.647, 1.05, 13.302], [-5.658, -1.4, 13.302], [-5.456, 5.25, 13.302], [-6.466, 2.8, 13.302], [-7.476, 0.35, 13.302], [-8.284, 4.55, 13.302], [-7.072, -1.75, 11.158], [-7.88, 2.45, 11.158], [-8.891, 0.0, 11.158], [-9.901, -2.45, 11.158], [-9.699, 4.2, 11.158], [-10.709, 1.75, 11.158], [-0.404, 2.1, 11.158], [-1.414, -0.35, 11.158], [-1.212, 6.3, 11.158], [-2.223, 3.85, 11.158], [-3.233, 1.4, 11.158], [-4.243, -1.05, 11.158], [-4.041, 5.6, 11.158], [-5.052, 3.15, 11.158], [-6.062, 0.7, 11.158], [-6.87, 4.9, 11.158], [-5.658, -1.4, 8.993], [-6.466, 2.8, 8.993], [-7.476, 0.35, 8.993], [-8.487, -2.1, 8.993], [-8.284, 4.55, 8.993], [-9.295, 2.1, 8.993], [-10.305, -0.35, 8.993], [0.0, 0.0, 8.993], [-11.113, 3.85, 8.993], [-0.808, 4.2, 8.993], [-1.819, 1.75, 8.993], [-2.829, -0.7, 8.993], [-2.627, 5.95, 8.993], [-3.637, 3.5, 8.993], [-4.647, 1.05, 8.993], [-5.456, 5.25, 8.993], [-4.243, -1.05, 7.0], [-5.052, 3.15, 7.0], [-6.062, 0.7, 7.0], [-7.072, -1.75, 7.0], [-6.87, 4.9, 7.0], [-7.88, 2.45, 7.0], [-8.891, 0.0, 7.0], [-9.901, -2.45, 7.0], [-9.699, 4.2, 7.0], [-10.709, 1.75, 7.0], [-0.404, 2.1, 7.0], [-1.414, -0.35, 7.0], [-1.212, 6.3, 7.0], [-2.223, 3.85, 7.0], [-3.233, 1.4, 7.0], [-4.041, 5.6, 7.0]]}, "structure_after_dft": {"cell_A": [[-1.616, 8.4, 0.0], [-11.315, -2.8, 0.0], [0.0, 0.0, 29.98]], "symbols": ["W", "S", "Se", "W", "S", "Se", "W", "S", "Se", "W", "S", "Se", "W", "S", "Se", "W", "S", "Se", "W", "S", "Se", "W", "S", "Se", "W", "S", "Se", "W", "S", "Se", "W", "S", "Se", "V", "V", "V", "V", "V", "V", "V", "V", "V", "V", "V", "V", "V", "V", "V", "V", "V", "V", "V", "V", "V", "V", "V", "V", "V", "V", "V", "V", "V", "V", "V", "V", "V", "V", "V", "V", "V", "V", "V", "V", "V", "V", "V", "V", "V", "V", "V", "V", "V", "V", "V", "V", "V", "V", "V", "V", "V", "V", "V", "V", "V", "V", "V", "V", "V", "V", "V", "V", "V", "V", "V", "V", "V", "V", "V", "V", "V", "V", "V", "V", "V", "V", "V", "V", "V", "V", "V", "V", "V", "V", "V", "V", "V", "V", "V", "V"], "positions_A": [[-15.077, 0.868, 21.081], [-15.133, 2.728, 19.406], [-15.117, 2.73, 22.778], [-16.726, 3.651, 21.101], [-16.617, 5.572, 19.588], [-16.681, 5.524, 22.812], [-11.859, 0.954, 21.169], [-11.917, 2.82, 19.536], [-11.89, 2.809, 22.86], [-13.5, 3.727, 21.149], [-13.416, 5.612, 19.633], [-13.484, 5.561, 22.9], [-15.037, 6.532, 21.175], [-15.019, 8.382, 19.543], [-15.105, 8.401, 22.843], [-8.6, 0.881, 21.196], [-8.689, 2.779, 19.588], [-8.604, 2.81, 22.814], [-10.277, 3.745, 21.175], [-10.271, 5.617, 19.621], [-10.226, 5.581, 22.912], [-11.856, 6.53, 21.247], [-11.845, 8.388, 19.658], [-11.868, 8.43, 22.907], [-5.389, 0.846, 21.133], [-5.357, 2.673, 19.452], [-5.392, 2.756, 22.764], [-6.991, 3.723, 21.079], [-7.068, 5.582, 19.439], [-6.982, 5.534, 22.826], [-8.618, 6.508, 21.203], [-8.632, 8.324, 19.594], [-8.594, 8.372, 22.89], [-0.052, -0.0, 17.35], [-0.747, 4.147, 17.586], [-1.874, 1.74, 17.463], [-2.915, -0.696, 17.43], [-2.551, 6.007, 17.524], [-3.647, 3.553, 17.781], [-4.699, 1.032, 17.568], [-5.745, -1.43, 17.449], [-5.461, 5.344, 17.499], [-6.428, 2.863, 17.387], [-7.427, 0.326, 17.342], [-8.507, -2.142, 17.384], [-8.277, 4.533, 17.502], [-9.21, 2.06, 17.458], [-10.323, -0.367, 17.372], [-11.058, 3.824, 17.51], [-9.901, -2.45, 15.416], [-10.709, 1.75, 15.416], [-0.404, 2.1, 15.416], [-1.414, -0.35, 15.416], [-1.212, 6.3, 15.416], [-2.223, 3.85, 15.416], [-3.233, 1.4, 15.416], [-4.243, -1.05, 15.416], [-4.041, 5.6, 15.416], [-5.052, 3.15, 15.416], [-6.062, 0.7, 15.416], [-7.072, -1.75, 15.416], [-6.87, 4.9, 15.416], [-7.88, 2.45, 15.416], [-8.891, 0.0, 15.416], [-9.699, 4.2, 15.416], [-8.487, -2.1, 13.307], [-9.295, 2.1, 13.307], [-10.305, -0.35, 13.307], [0.0, 0.0, 13.307], [-11.113, 3.85, 13.307], [-0.808, 4.2, 13.307], [-1.819, 1.75, 13.307], [-2.829, -0.7, 13.307], [-2.627, 5.95, 13.307], [-3.637, 3.5, 13.307], [-4.647, 1.05, 13.307], [-5.658, -1.4, 13.307], [-5.456, 5.25, 13.307], [-6.466, 2.8, 13.307], [-7.476, 0.35, 13.307], [-8.284, 4.55, 13.307], [-7.072, -1.75, 11.194], [-7.88, 2.45, 11.194], [-8.891, 0.0, 11.194], [-9.901, -2.45, 11.194], [-9.699, 4.2, 11.194], [-10.709, 1.75, 11.194], [-0.404, 2.1, 11.194], [-1.414, -0.35, 11.194], [-1.212, 6.3, 11.194], [-2.223, 3.85, 11.194], [-3.233, 1.4, 11.194], [-4.243, -1.05, 11.194], [-4.041, 5.6, 11.194], [-5.052, 3.15, 11.194], [-6.062, 0.7, 11.194], [-6.87, 4.9, 11.194], [-5.658, -1.4, 9.085], [-6.466, 2.8, 9.085], [-7.476, 0.35, 9.085], [-8.487, -2.1, 9.085], [-8.284, 4.55, 9.085], [-9.295, 2.1, 9.085], [-10.305, -0.35, 9.085], [0.0, 0.0, 9.085], [-11.113, 3.85, 9.085], [-0.808, 4.2, 9.085], [-1.819, 1.75, 9.085], [-2.829, -0.7, 9.085], [-2.627, 5.95, 9.085], [-3.637, 3.5, 9.085], [-4.647, 1.05, 9.085], [-5.456, 5.25, 9.085], [-4.243, -1.05, 7.095], [-5.052, 3.15, 7.095], [-6.062, 0.7, 7.095], [-7.072, -1.75, 7.095], [-6.87, 4.9, 7.095], [-7.88, 2.45, 7.095], [-8.891, 0.0, 7.095], [-9.901, -2.45, 7.095], [-9.699, 4.2, 7.095], [-10.709, 1.75, 7.095], [-0.404, 2.1, 7.095], [-1.414, -0.35, 7.095], [-1.212, 6.3, 7.095], [-2.223, 3.85, 7.095], [-3.233, 1.4, 7.095], [-4.041, 5.6, 7.095]]}}], "notes_on_the_results": {"notes": ["the sheet is polar, so its ionisation energy and affinity are those of the side that faces the contact; on the free sheet's far side the vacuum level differs from that side's by −0.71 eV, in r²SCAN", "the sheet is chemically bound, by over 1 J/m², so mixed states may lie in its gap, and the barriers only say where the free sheet's edges would lie"]}, "run_times": ["starting structure from the learned potential PET-MAD, 2 runs (113 to 129 atoms): 96 to 115 s each on 16 vCPUs (AMD EPYC).", "r²SCAN+rVV10 relaxation in our DFT code, 2 runs (113 to 129 atoms): 375 to 400 s each on 60 vCPUs (AMD EPYC, Intel Xeon).", "r²SCAN+rVV10 single point in our DFT code, 2 runs (113 to 129 atoms): 228 to 261 s each on 60 vCPUs (Intel Xeon).", "r²SCAN+rVV10 single points on the whole and its two parts in our DFT code, 2 runs (113 to 129 atoms): 191 to 227 s each on 60 vCPUs (AMD EPYC)."]}